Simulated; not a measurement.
{"formula": "NdPt", "space_group": "Cmcm", "property": "optical response and colour of a metal", "method": {"name": "r²SCAN", "program": "our DFT code", "known_error": "In our tests on 21 metals, its reflectance near 633 nm missed the measured one by 4 percentage points in the median, but by 19 to 28 in copper, TiN and AuAl₂, and in an earlier test by 38 in VN."}, "notes": ["The spectrum is that of independent particles, without local fields or spin–orbit coupling. The free electrons' damping isn't calculated, but taken as 0.1 eV. The transitions between bands are smeared by 0.1 eV, and their lifetimes, which would smooth peaks and dips, are left out.", "A reflectance is a flat surface's at normal incidence, and the colour is that of its mirror reflection in daylight. They and ε are means over polarisations. The film is free-standing and has that mean ε, and the sunlight is AM1.5G. The sphere is far smaller than the wavelength, and a value for a range is a mean over photon energy. The dip is the lowest clear local minimum from 390 to 750 nm, and its place is only rough.", "The 4f electrons of Nd are held in the core, so every transition from or to them is missing.", "The lowest plasmon is taken as the first energy at which ε₁ rises through zero with an ε₂ under 2, or under 5 if that zero is sharp. The strongest peak of energy loss can lie far higher. Over 8 eV ε₁ often grazes zero, so the plasmon can be many eV wide, and another zero could have counted. Its energy hasn't been tested against measurement.", "The remaining notes are on the crystal's structure and ground state.", "A real form can lie above another if it is made at high pressure or temperature. DFT can also misrank two forms, as r²SCAN puts rutile above anatase, and hcp Co above bcc.", "Nd is calculated as trivalent, with its 4f electrons held in the core, so their moment and levels are left out. Its PAW file is pslibrary's, regenerated with an added f projector that was set by agreement with VASP.", "The ground state's values with spin–orbit coupling are our DFT code's without it, plus the changes that VASP finds in r²SCAN, since our DFT code can't add it with our PAW files that hold 4f electrons in the core."], "caution": "The crystal's structure or ground state is in some doubt; see the notes after the results.", "values": {"unscreened_plasma_energy_of_free_electrons_eV": 5.25, "least_unscreened_plasma_energy_over_polarisations_eV": 4.15, "polarisation_of_plasmon_and_onset": "along c", "lowest_plasmon_eV": 12.07, "interband_onset_eV": null, "reflectance_percent": {"450 nm": 51, "550 nm": 46, "633 nm": 41, "650 nm": 40}, "permittivity_at_633_nm": {"ε1": 7.6, "ε2": 13}, "dip_in_reflectance": {"wavelength_nm": 700, "reflectance_percent": 38}, "interband_ε2": {"0.5 eV": 32, "0.75 eV": 26, "1 eV": 14, "1.25 eV": 11, "1.5 eV": 10, "2 eV": 13, "3 eV": 14, "5 eV": 7.8}, "colour_CIELAB": {"L*": 73, "a*": -2, "b*": -5, "C*": 5}, "sunlight_absorbed_by_an_opaque_piece_percent": 46, "daylight_through_a_10_nm_film_percent": 27, "width_of_hyperbolic_range_eV": 0.0, "absorption_of_a_small_sphere_in_water_um2_per_um3": {"400 to 700 nm": 14, "700 to 1350 nm": 9.7}, "mean_interband_ε2_from_800_to_2500_nm": 18}, "structure": {"cell": {"a": 3.915, "b": 10.852, "c": 4.538}, "sites": [["Nd", "4c", 0, 0.1372, 0.25], ["Pt", "4c", 0, 0.4124, 0.25]], "relaxed_in": "r²SCAN", "starting_structure": "a measured one from the Crystallography Open Database"}, "ground_state": {"method": "r²SCAN", "program": "our DFT code", "energy_above_hull_meV_per_atom": 6, "magnetic_order_without_4f_moments": "none"}, "notes_on_the_results": {"notes": ["The free electrons' plasma energy is 5.25 eV (5.4 along a, 4.1 along b and 6.0 along c). The plasmon is given for light polarised along c, where the crystal conducts best. That polarisation's ε₁ first rises through zero at 1.58 eV, but with an ε₂ of 7.8 that is too damped to count as a plasmon. The lowest zero that is sharp, or has little loss, is the plasmon at 12.07 eV.", "Up to 8 eV, the mean ε₂ of the transitions between bands has local peaks of 18 at 2.6 eV and 7.0 at 6.1 eV. For light polarised along c, the ε₂ of the transitions between bands is already over 1 at 0.3 eV, the lowest energy that is looked at, so no onset is given. A clear window, in which it stays under 1 just above the plasmon, is looked for only where the plasmon lies under 5 eV.", "Between 0.5 and 5 eV, a small sphere of it in water absorbs with its most prominent peak at 1.50 eV, where its cross-section for each volume is 14 μm² per μm³ and ε is −2.5 + 7.8i for the polarisation that absorbs most. By 5 eV that cross-section has risen further, to 65. The sphere's plasmon needs ε₁ near −3.5 and a small ε₂.", "From 6.42 eV to 7.06 eV, ε₁ is negative for one polarisation and positive for another, and that is the widest of several such stretches. But to count as hyperbolic it has to be larger in size than ε₂ in both, and no such range is 0.05 eV wide. Within that stretch it comes nearest at 6.96 eV, where ε is −2.1 + 5.0i along a, −1.5 + 5.3i along b and 0.64 + 6.1i along c.", "The remaining notes are on the crystal's structure and ground state.", "The crystal lies 6 meV per atom above another structure of this formula, one from the Materials Project in space group Pnma."]}, "run_times": {"this_property": ["Our DFT code, r²SCAN single point with independent-particle optics (4 atoms, 576 k-points, 48 empty bands): 4.9 min on 4 vCPUs (AMD EPYC)."]}}